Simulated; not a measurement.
{"formula": "C10H14ClN3O2", "space_group": "Cc", "property": "relaxed structure and formation energy", "method": {"name": "r²SCAN+rVV10", "program": "dft", "known_error": "On molecular and organic crystals with hydrogen in our tests, none with a Hubbard U, it put 14 formation energies 0.1 eV per atom below their measured enthalpies, and made volumes 5% too small, on average. Its competing phases and elements may have used any of our builds. Put on one zero, their energies agreed within 0.13 meV per atom in nine of ten, but about one magnetic run in fifty ended in another state."}, "notes": ["The hull is built from a list of measured and predicted phases of these elements, in the same method. Most of those were relaxed by a learned potential and then loosely by DFT, which in a few left the potential's cell as it was.", "The formation energy leaves out zero-point energy, which matters with so much hydrogen, and in our tests those of compounds rich in N–H bonds lay 0.06 to 0.19 eV per atom below their measured enthalpies.", "The cohesive energy is relative to free atoms, and not to free molecules.", "An organic compound can lie far above the hull and still keep, since its bonds change only over high barriers.", "The groups are judged by their atoms' distances, and leave out bonds to metals.", "A label such as C1 counts that element's sites, in the structure's order.", "The formation energy is relative to graphite, H₂ molecules, O₂ molecules, N₂ molecules and Cl₂ molecules.", "Our list of phases has no other structure of this formula, so none was compared.", "In a crystal of molecules, the gap in r²SCAN+rVV10 was typically 35 to 45% narrower than by G₀W₀ in our tests."], "structure": {"cell": {"a": 9.402, "b": 15.494, "c": 7.883, "beta": 107.87}, "sites": [["C", "4a", 0, 0.0009, 0], ["C", "4a", 0.0037, 0.0896, 0.4935], ["C", "4a", 0.0606, 0.4943, 0.2], ["C", "4a", 0.2814, 0.4941, 0.095], ["C", "4a", 0.3407, 0.0819, 0.8049], ["C", "4a", 0.3467, 0.0079, 0.2987], ["C", "4a", 0.3903, 0.4571, 0.5494], ["C", "4a", 0.3949, 0.3652, 0.0371], ["C", "4a", 0.4481, 0.1285, 0.7574], ["C", "4a", 0.4577, 0.0475, 0.2458], ["H", "4a", 0.0835, 0.0397, 0.9661], ["H", "4a", 0.0901, 0.1236, 0.456], ["H", "4a", 0.1517, 0.2582, 0.7285], ["H", "4a", 0.1713, 0.3999, 0.6414], ["H", "4a", 0.1951, 0.259, 0.5463], ["H", "4a", 0.2029, 0.3745, 0.1192], ["H", "4a", 0.215, 0.2196, 0.2611], ["H", "4a", 0.2566, 0.1152, 0.8483], ["H", "4a", 0.267, 0.048, 0.337], ["H", "4a", 0.3692, 0.2298, 0.4094], ["H", "4a", 0.3868, 0.3873, 0.5544], ["H", "4a", 0.3868, 0.2956, 0.0359], ["H", "4a", 0.4493, 0.1986, 0.7601], ["H", "4a", 0.4663, 0.1171, 0.2401], ["O", "4a", 0.1535, 0.2926, 0.6258], ["O", "4a", 0.2651, 0.2126, 0.3889], ["N", "4a", 0.0566, 0.4084, 0.2059], ["N", "4a", 0.173, 0.467, 0.6466], ["N", "4a", 0.2877, 0.4071, 0.086], ["Cl", "4a", 0.0977, 0.2219, 0.975]], "relaxed_in": "r²SCAN+rVV10", "before_relaxation": {"source": "a measured one from the Crystallography Open Database", "space_group": "Cc", "cell": {"a": 9.601, "b": 15.873, "c": 7.977, "beta": 105.11}, "sites": [["C", "4a", 0, 0.0026, 0], ["C", "4a", 0.0031, 0.085, 0.4943], ["C", "4a", 0.0642, 0.4958, 0.2002], ["C", "4a", 0.2849, 0.4945, 0.095], ["C", "4a", 0.3454, 0.0811, 0.8027], ["C", "4a", 0.3528, 0.0065, 0.3008], ["C", "4a", 0.3918, 0.4568, 0.5494], ["C", "4a", 0.3961, 0.3707, 0.0385], ["C", "4a", 0.4496, 0.126, 0.753], ["C", "4a", 0.4623, 0.0457, 0.2499], ["H", "4a", 0.0721, 0.0336, 0.97], ["H", "4a", 0.0768, 0.1129, 0.461], ["H", "4a", 0.1471, 0.2693, 0.716], ["H", "4a", 0.1729, 0.408, 0.6409], ["H", "4a", 0.1835, 0.2685, 0.5618], ["H", "4a", 0.1879, 0.387, 0.1259], ["H", "4a", 0.2299, 0.2241, 0.2795], ["H", "4a", 0.2716, 0.1084, 0.8369], ["H", "4a", 0.2834, 0.0384, 0.3342], ["H", "4a", 0.3566, 0.2327, 0.3977], ["H", "4a", 0.3888, 0.3983, 0.5528], ["H", "4a", 0.397, 0.3122, 0.0345], ["H", "4a", 0.4457, 0.1845, 0.7545], ["H", "4a", 0.4683, 0.1041, 0.2485], ["O", "4a", 0.1711, 0.2951, 0.6403], ["O", "4a", 0.2626, 0.2171, 0.3771], ["N", "4a", 0.0576, 0.4114, 0.2021], ["N", "4a", 0.1752, 0.4673, 0.6471], ["N", "4a", 0.2888, 0.4105, 0.0881], ["Cl", "4a", 0.096, 0.2245, 0.9746]]}}, "values": {"formation_energy_eV_per_atom": -0.3, "energy_above_hull_meV_per_atom": 156, "cohesive_energy_eV_per_atom": 4.67, "band_gap_eV": 2.8, "gap_is_direct": false, "least_direct_gap_eV": 2.85, "density_g_per_cm3": 1.48, "volume_Å3_per_atom": 9.11, "magnetic_order": "none", "covalent_groups_of_non_metals_per_formula_unit": {"C10H10N3": 1, "H2O": 2}, "dimensions_of_bonding": 0, "is_polar": true, "nearest_neighbours_Å": {"H–O": 0.97, "H–N": 1.04, "C–H": 1.08, "C–N": 1.33, "H–Cl": 2.18}, "neighbours": {"C1, C2, C5, C6, C7 and C10": "1 H at 1.08 Å and 2 C at 1.37 to 1.41 Å (C–C–C 118 to 121°)", "C3 and C4": "2 N at 1.33 to 1.39 Å and 1 C at 1.40 to 1.41 Å", "C8 and C9": "1 H at 1.08 to 1.09 Å, 1 N at 1.34 to 1.35 Å and 1 C at 1.37 to 1.38 Å (N–C–C 120 to 123°)", "H1, H2, H8, H9, H11, H12, H13 and H14": "1 C at 1.08 to 1.09 Å", "H3, H7 and H10": "1 O at 0.97 to 0.98 Å, facing 1 Cl at 2.18 to 2.22 Å (O–H···Cl 159 to 174°)", "H4": "1 N at 1.04 Å, facing 1 O at 1.67 Å (N–H···O 175°)", "H5": "1 O at 0.98 Å, facing 1 O at 1.73 Å (O–H···O 172°)", "H6": "1 N at 1.04 Å, facing 1 N at 1.79 Å (N–H···N 134°)", "O1 and O2": "2 H at 0.97 to 0.98 Å (106 to 111° apart)", "N1": "2 C at 1.33 and 1.34 Å (118° apart)", "N2 and N3": "1 H at 1.04 Å and 2 C at 1.35 to 1.39 Å (C–N–C 123 to 128°)", "Cl": "3 H (1 at 2.18, 1 at 2.19 and 1 at 2.22 Å)"}, "lowest_mixture_of_other_formulas": [{"formula": "NH3·H2O", "space_group": "Pbca", "share_of_atoms": 0.467, "formation_energy_eV_per_atom": -0.675}, {"formula": "C", "share_of_atoms": 0.333}, {"formula": "NH4Cl", "space_group": "P-43m", "share_of_atoms": 0.2, "formation_energy_eV_per_atom": -0.706, "structure_is_from": "the Materials Project"}], "energy_above_that_mixture_meV_per_atom": 156}, "measured": ["Measured at 290 K: a = 9.601 Å, b = 15.873 Å, c = 7.977 Å and β = 105.11° (Journal of Materials Chemistry C, 2014; COD 7233866). The relaxed volume is 6.9% smaller. In the measured cell, the relaxed fractional coordinates put every atom but H within 0.17 Å of its measured place, and every H within 0.28 Å. A measured place of H is often rough, above all where it was found with X-rays, which hardly see H and put it too near the atom that it is bonded to."], "notes_on_the_results": {"notes": ["DFT reaches this structure both by itself and after a learned potential has taken the relaxation's first steps. No distortion of lower symmetry was looked for, except any that an order of spins or orbitals brings, so the crystal may be unstable against one.", "Its volume ends 7% smaller than in the measured structure from which it began. The calculation leaves out thermal and zero-point expansion.", "The strongest bonds, judged by their lengths, form separate C₁₀H₁₀N₃ and H₂O groups and single Cl atoms, and the shortest contact between those is H–O at 1.67 Å. Between atoms other than H it is O–O at 2.71 Å.", "No moments survive from a start with parallel spins.", "The band gap is indirect, from the zone-boundary point k = (0, 1, 0) to the zone-boundary point k = (0.5, 0.5, 0). The least direct gap lies at the zone-boundary point k = (0, 1, 0). Here k is in the reciprocal axes of the conventional cell."]}, "run_times": {"relaxation_and_ground_state": ["The learned potential PET-MAD, first guess at the structure, which DFT may not use (60 atoms): 25 s on 4 vCPUs (Intel Xeon).", "r²SCAN+rVV10 single point, 2 runs (60 atoms, 3×3×3 k-mesh, spin-polarised): 20 to 25 s each on 16 vCPUs (AMD EPYC).", "r²SCAN+rVV10 relaxation, 4 runs (60 atoms): from 21 s (12 k-points, 10 steps) to 38 s (3×3×3 k-mesh, 12 steps) on 16 vCPUs (AMD EPYC), summing to 1.7 min.", "r²SCAN+rVV10 single point with band energies, 2 runs (60 atoms, 3×3×3 k-mesh): 19 s (bands at 20 k-points) and 28 s (bands at 48 k-points) on 16 vCPUs (AMD EPYC).", "Together these used 53 vCPU-minutes."]}}